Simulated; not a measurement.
{"what": "The least recoil energy that knocks SiCl off a surface, as in sputtering and in the ion step of plasma atomic layer etching", "surface": "bare Si(100), with buckled dimers (p(2×2)), then modified (added HCl: 2 in the cell, or 1.7 per nm²)", "kick": "It's given to the group SiCl, led by its Si, along the outward normal. All its atoms get the same velocity, whereas a real collision usually hits one. Of a recoil of the Si alone, only 44% would be the motion of the group as a whole, so its threshold could be quite different.", "series": "Other records change the material, its ending, the modifier, its coverage, the kicked atoms or the angle.", "method": "Born–Oppenheimer molecular dynamics in plane-wave PAW DFT, with r²SCAN in VASP, a cutoff of 400 eV and no dipole correction. It has a shifted 2×2 mesh, Gaussian smearing of 0.08 eV, whose free energy it follows, and the PAW files Cl, H and Si.", "search": "The kicked atoms are given one common velocity, and the rest start still, at 0 K. Velocity Verlet moves them on VASP's forces, with no thermostat and a time step that keeps each move under about 0.1 Å. As bonds stretch, the electrons are solved again from spin-polarised starts, and a lower state is taken. A trial near the threshold then goes back to about where that state became the lower. The energy that it still gains is added to the outward motion of the kicked atoms and their ligands. A trial ends once the leading atom has turned back, or has come clear, with whatever it carries, by 2.5 Å more than the covalent radii's sum and at least 4 Å, or by 0.8 Å less once it's over the whole slab and pulled by under 0.2 eV/Å. One that does neither in 1.6 ps or 700 steps, or that nears the slab's next image, counts as not leaving. One that is clear counts as leaving if it has energy to spare. That is its kinetic energy along the normal, less the binding that remains and the numerical drift of the total energy, of which a hot molecule, or one with atoms that weren't kicked, is charged only its rise's share. The binding comes from the slab and the fragment calculated apart, each neutral and as it stands. Kicks are tried until one that takes it off and one that doesn't lie within 6%. That assumes that a stronger kick never does less, which can fail where the atom runs into others or can take them with it. Where that seemed likely, a weaker kick was tried too.", "limits": "This is one site and one direction, and counts only the first flight. What leaves is taken to be neutral, and the electrons stay in their lowest state that was found. Their total spin is free to change, which a real flight may be too quick for, and would then cost more. There are no vibrations, which would spread the threshold, and no spin–orbit coupling, which would lower it for a heavy open-shell atom. It isn't the ion energy at which sputtering begins, since an ion passes on only part of its energy, and that has to be turned outwards.", "check_against_measurements": "Three thresholds in r²SCAN were checked against electron-beam damage. A threshold's largest part is the energy to free an atom, which was checked by 24 elements' cohesive energies, without zero-point or spin–orbit terms. In r²SCAN those are a mean of 0.36 eV (6%) off, and the differences between elements 0.51 eV (25%), of which 94% have the right sign. The three thresholds meet the marks that were set beforehand, but those differences miss theirs, of 20%, so a comparison between elemental solids is rough. Si's own cohesive energy is 4.67 eV, 0.2% over its sublimation enthalpy at 298 K (CODATA, 1989). Its bonds to other elements weren't checked.", "slab": "Cl₂H₁₈Si₅₆, over 118 Å². The slab was cut from the bulk crystal, with 7 atomic layers and an H-capped back. The lowest 2 layers and their H are held. Of the surface before its modification: The p(2×2) buckling stands in for the real face's closely related c(4×2). The modified layer is the lowest, in r²SCAN+rVV10 in our DFT code, of those that learned potentials proposed after 4,501 trial structures. A plasma leaves a layer that is less ordered, and often thicker. Its lattice is r²SCAN+rVV10's, from our DFT code. Its free atoms were relaxed in r²SCAN in VASP, to a largest force of 0.02 eV/Å.", "threshold_in_r²SCAN": {"eV": 9.18, "between_eV": [8.909, 9.443], "found": "as the middle of those two kicks, to within 2.9%", "the_Si_leaves_just_above_it_as": "SiCl", "ratio_to_the_frozen_removal_energy": 1.49, "note": "After a kick of 8.909 eV, SiCl turns back, with any bonds to the slab stretched far or broken. It then still has 0.9 eV of sideways motion, and wasn't followed further, so it might bounce off, and a kick under this threshold remove it in the end."}, "the_kicked_atoms": {"about": "In r²SCAN, before the kick. Bonds are judged by distance, up to 1.25 times the covalent radii's sum, but none is counted between a compound's cations, and only one for an H on a non-metal. Bader's charges scatter by about 0.1 e between like atoms, and divide a bond between the host's own atoms unreliably.", "kicked_mass_Da": 63.5, "depth_of_the_Si_under_the_highest_atom_Å": 1.94, "bonds_to_the_rest_Å": {"Si–Si": [2.35, 2.36, 2.42]}, "bonds_within_the_group_Å": {"Si–Cl": [2.07]}, "Bader_charges_e": {"the_kicked_Si": 0.67, "the_whole_group": -0.08, "mean_of_the_atoms_that_hold_it": {"Si": 0.23}}, "the_slab's_gap_on_these_k_points_eV": 0.78}, "frozen_removal_energy": {"about": "The energy to take the kicked atoms far away with every atom frozen, theirs and the slab's, as single points on the r²SCAN structure. The slab and the free atoms are each neutral, and each the lowest that a few starting spins led to. The other methods start from r²SCAN's electronic states, and only rVV10 has long-range dispersion. Nothing relaxes, so it's more than a desorption energy.", "eV": {"r²SCAN": 6.15, "r²SCAN+rVV10": 6.37, "PBEsol": 6.04, "RPBE": 5.31, "HSE06": 6.3}, "the_methods": "agree that it costs energy", "spread_eV": 1.06, "spread_%_of_r²SCAN's": 17.2, "moments_in_r²SCAN_μB": {"free SiCl": 1, "the slab that is left": 0.0}, "note": "A level of the slab's is partly filled, by the smearing or at only some k-points, so its moment isn't an isolated vacancy's."}, "trials_in_r²SCAN": [{"kick_eV": 8.909, "outcome": "the Si turned back, while still moving fast sideways", "after_fs": 237, "steps_calculated": 113, "highest_rise_of_the_group's_centre_Å": 3.5, "gained_by_changes_of_spin_state_eV": 0.03, "drift_of_the_total_energy_%_of_the_kick": 1.6}, {"kick_eV": 9.443, "outcome": "SiCl leaves", "after_fs": 190, "steps_calculated": 90, "highest_rise_of_the_group's_centre_Å": 4.23, "kinetic_energy_along_the_normal_eV": 0.3, "binding_that_remains_eV": 0.19, "spare_eV": 0.04, "gained_by_changes_of_spin_state_eV": 0.01, "drift_of_the_total_energy_%_of_the_kick": 1.4}, {"kick_eV": 9.962, "outcome": "SiCl leaves", "after_fs": 147, "steps_calculated": 71, "highest_rise_of_the_group's_centre_Å": 4.21, "kinetic_energy_along_the_normal_eV": 0.91, "binding_that_remains_eV": 0.14, "spare_eV": 0.74, "gained_by_changes_of_spin_state_eV": 0.03, "drift_of_the_total_energy_%_of_the_kick": 0.4}, {"kick_eV": 11.14, "outcome": "SiCl leaves", "after_fs": 84, "steps_calculated": 52, "highest_rise_of_the_group's_centre_Å": 3.48, "kinetic_energy_along_the_normal_eV": 3.48, "binding_that_remains_eV": 0.21, "spare_eV": 3.22, "gained_by_changes_of_spin_state_eV": 0.02, "drift_of_the_total_energy_%_of_the_kick": 0.6}], "the_slowest_flight_that_left": {"about": "In r²SCAN, after the kick of 9.443 eV. The rise, the kinetic energy and the pull are along the normal, for the centre of mass of the kicked atoms with any ligands that hung on them, less any that have broken away. Their moment is that within the PAW spheres, which hold only part of it.", "columns": ["fs", "rise_Å", "kinetic_energy_eV", "the_cell's_potential_energy_eV", "pull_back_eV_per_Å", "moment_μB"], "rows": [[9.75, 0.51, 8.48, 0.94, 3.42, 0.0], [20.26, 1.01, 6.39, 2.75, 4.65, 0.0], [33.87, 1.55, 4.04, 4.67, 3.48, 0.0], [49.2, 2.03, 2.78, 5.71, 2.02, 0.0], [66.8, 2.5, 1.88, 6.45, 1.88, 0.0], [91.0, 3.0, 1.04, 6.78, 1.36, 0.0], [124.0, 3.5, 0.57, 7.02, 0.65, 0.19], [168.0, 4.01, 0.35, 7.22, 0.27, 0.28]], "hardest_pull_eV_per_Å": 4.69, "at_a_rise_of_Å": 1.09, "as_SiCl_comes_clear": {"angle_from_the_normal_deg": 44, "kinetic_energy_of_its_sideways_motion_eV": 0.28, "kinetic_energy_of_its_rotation_and_vibration_eV": 0.46, "kinetic_energy_of_the_slab_eV": 0.95, "largest_move_of_an_atom_of_the_slab_Å": 1.53}}, "tests_of_the_method": {"The frozen removal energy in r²SCAN on a Γ-centred 3×3 mesh": {"eV": 6.15, "difference_eV": 0.0, "difference_%": 0.0}, "The whole search in r²SCAN in a cell of twice the area, which may have fewer k-points": {"eV": 9.16, "difference_eV": -0.02, "difference_%": -0.2, "between_eV": [8.915, 9.405], "note": "The kicks that were tried don't resolve this difference."}}, "structure": {"about": "In Å, with atoms counted from 0.", "cell": [[10.872, 0.0, 0.0], [0.0, 10.872, 0.0], [0.0, 0.0, 24.9]], "symbols": ["Si", "Si", "Si", "Si", "Si", "Si", "Si", "Si", "Si", "Si", "Si", "Si", "Si", "Si", "Si", "Si", "H", "H", "H", "H", "H", "H", "H", "H", "H", "H", "H", "H", "H", "H", "H", "H", "Si", "Si", "Si", "Si", "Si", "Si", "Si", "Si", "Si", "Si", "Si", "Si", "Si", "Si", "Si", "Si", "Si", "Si", "Si", "Si", "Si", "Si", "Si", "Si", "Si", "Si", "Si", "Si", "Si", "Si", "Si", "Si", "Si", "Si", "Si", "Si", "Si", "Si", "Si", "Si", "Cl", "H", "Cl", "H"], "positions": [[5.436, 5.436, 2.928], [8.154, 8.154, 2.928], [5.436, 0.0, 2.928], [8.154, 2.718, 2.928], [0.0, 5.436, 2.928], [2.718, 8.154, 2.928], [0.0, 0.0, 2.928], [2.718, 2.718, 2.928], [9.513, 6.795, 4.287], [1.359, 9.513, 4.287], [9.513, 1.359, 4.287], [1.359, 4.077, 4.287], [4.077, 6.795, 4.287], [6.795, 9.513, 4.287], [4.077, 1.359, 4.287], [6.795, 4.077, 4.287], [4.622, 4.638, 2.007], [6.25, 6.233, 2.007], [7.356, 7.339, 2.007], [8.951, 8.968, 2.007], [4.644, 10.056, 2.0], [6.227, 0.815, 2.0], [7.338, 1.927, 2.0], [8.969, 3.509, 2.0], [0.791, 6.251, 2.0], [10.08, 4.62, 2.0], [3.533, 8.945, 2.0], [1.903, 7.362, 2.0], [0.814, 0.798, 2.007], [10.057, 10.074, 2.007], [1.92, 1.904, 2.007], [3.515, 3.532, 2.007], [8.175, 5.415, 5.643], [0.03, 8.116, 5.64], [8.134, 0.017, 5.643], [10.833, 2.753, 5.645], [2.709, 5.445, 5.646], [5.402, 8.193, 5.641], [2.728, 10.864, 5.647], [5.475, 2.683, 5.645], [1.365, 6.774, 7.083], [4.069, 9.535, 7.088], [1.339, 1.374, 6.922], [4.101, 4.067, 6.921], [6.793, 6.811, 6.898], [9.515, 9.495, 6.904], [6.811, 1.354, 7.098], [9.496, 4.079, 7.102], [0.008, 5.425, 8.499], [2.709, 8.158, 8.466], [-0.033, 0.012, 8.226], [2.721, 2.72, 8.252], [5.475, 5.429, 8.227], [8.15, 8.15, 8.228], [5.43, 10.885, 8.5], [8.156, 2.71, 8.524], [4.161, 6.746, 9.706], [6.875, 9.448, 9.72], [4.089, 1.514, 9.786], [6.673, 4.112, 9.758], [9.446, 6.874, 9.719], [1.254, 9.56, 9.718], [9.63, 1.302, 9.765], [1.349, 3.924, 9.786], [3.425, 4.682, 10.505], [5.968, 7.635, 10.921], [2.012, 0.75, 10.501], [5.034, 3.164, 11.208], [7.662, 5.911, 10.913], [10.332, 8.672, 10.965], [8.647, 10.388, 10.956], [0.404, 2.268, 11.196], [5.44, 8.144, 12.859], [8.257, 10.738, 12.351], [8.191, 5.453, 12.862], [10.745, 8.287, 12.343]], "held_atoms": [0, 1, 2, 3, 4, 5, 6, 7, 8, 9, 10, 11, 12, 13, 14, 15, 16, 17, 18, 19, 20, 21, 22, 23, 24, 25, 26, 27, 28, 29, 30, 31], "kicked_atoms": [65, 72], "direction_of_the_kick": [0, 0, 1], "moves_of_over_0.2_Å_by_the_end_of_the_trial_at_9.443_eV": {"Si 52": [-0.01, -0.03, 0.33], "Si 53": [-0.01, -0.2, 0.14], "Si 56": [0.27, 0.53, -0.08], "Si 57": [-0.26, -0.13, -0.16], "Si 59": [0.3, 0.13, 0.42], "Si 60": [-0.07, -0.12, 0.36], "Si 61": [-0.16, 0.01, 0.14], "Si 62": [-0.2, -0.06, 0.14], "Si 63": [0.11, 0.25, 0.08], "Si 64": [-0.06, 0.69, 0.17], "Si 65": [-0.03, 0.2, 4.49], "Si 67": [-0.19, 0.46, -0.62], "Si 68": [0.37, -0.24, 0.92], "Si 69": [-0.15, -0.01, 0.22], "Si 70": [-0.32, -0.11, 0.1], "Si 71": [0.02, 0.04, -0.33], "Cl 72": [1.22, -1.26, 4.02], "H 73": [-0.42, -0.09, 0.06], "Cl 74": [1.1, -1.06, 0.11], "H 75": [-0.13, 0.1, 0.24]}}, "run_times": ["r²SCAN relaxation in VASP, 2 runs (76 to 152 atoms): 238 to 726 s each on 32 vCPUs (AMD EPYC, Intel Xeon).", "single point in VASP (r²SCAN), 8 runs (74 to 150 atoms): 59 to 944 s each on 32 vCPUs (AMD EPYC, Intel Xeon).", "single points of a free atom or molecule in VASP, in several spin states (r²SCAN), 5 runs (2 atoms): 34 to 70 s each on 16 vCPUs (AMD EPYC, Intel Xeon).", "a leg of a r²SCAN trajectory in VASP, 24 runs (76 to 152 atoms): 472 to 6,972 s each on 32 vCPUs (AMD EPYC, Intel Xeon).", "single points in VASP (r²SCAN, r²SCAN+rVV10, PBEsol, RPBE), 2 runs (74 to 76 atoms): 155 to 517 s each on 32 vCPUs (AMD EPYC).", "single points of a free atom or molecule in VASP, in several spin states (r²SCAN, r²SCAN+rVV10, PBEsol, RPBE) (2 atoms): 66 s on 16 vCPUs (AMD EPYC).", "r²SCAN single point in VASP, with Bader's charges by critic2 (76 atoms): 89 s on 32 vCPUs (AMD EPYC).", "single points in VASP (r²SCAN, HSE06), 2 runs (74 to 76 atoms): 712 to 2,358 s each on 32 vCPUs (AMD EPYC).", "single points of a free atom or molecule in VASP, in several spin states (r²SCAN, HSE06) (2 atoms): 61 s on 16 vCPUs (AMD EPYC)."]}